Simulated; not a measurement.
{"formula": "AgInSnTe4", "space_group": "I-4", "property": "lattice thermal conductivity", "of": {"temperature_K": 600}, "method": {"name": "the phonons' Boltzmann equation with three-phonon, four-phonon and isotope scattering, and wave-like tunnelling between branches, on forces from r²SCAN+rVV10", "program": "The DFT code, phono3py 4.13 and FourPhonon 1.3, with our own scripts for the force constants", "known_error": "In our test of r²SCAN near 300 K on 7 crystals with such strongly damped phonons, it was typically a factor of 1.4 from the measured value, and mostly too low."}, "notes": ["The crystal is taken as perfectly ordered, and any mixing of its elements on one kind of site, as in a solid solution, would usually lower the conductivity, and greatly if their masses differ widely.", "The conductivity is a mean over directions, for the perfect lattice as it is at 0 K, whether or not that survives to this temperature.", "The force constants were fitted to the forces in 206 randomly displaced supercells, with Born charges found by perturbation theory with r²SCAN.", "The strongest bonds set the cubic forces' share, which says little of a loosely held atom.", "The carriers' medians are weighted by the heat that each mode carries, and that of the free path needn't be the product of the other two. These medians follow whichever modes still carry the heat, so more scattering can raise them.", "Branches are counted from the lowest at each wavevector.", "The phonons' mesh has 1,694 wavevectors, and a listed mode's share of the heat is that of all its equivalent wavevectors together. The modes nearest Γ also stand for the longer waves that the mesh misses, so their shares, and those of the lowest frequencies, depend on the mesh. The four-phonon rates are sampled at random, so the lifetime and share of a mode that is scattered mostly that way can be far off.", "Tunnelling between branches is in the conductivity, and is left out of the shares of the heat and of the medians.", "Wavevectors q are in the reciprocal axes of the conventional cell.", "The values leave out spin–orbit coupling.", "The remaining notes are on the crystal's structure and ground state.", "r²SCAN+rVV10 puts Cu's and Ag's filled d levels too high, so such a compound's gap is typically 0.6 to 1.1 eV too narrow, and can close.", "With spin–orbit coupling a gap in r²SCAN+rVV10 is usually too narrow, so it needn't be nearer the real one than the gap without."], "caution": "Some of these results are doubtful; see the notes after them.", "structure": {"cell": {"a": 6.244, "c": 12.245}, "sites": [["Ag", "2a", 0, 0, 0], ["In", "2c", 0, 0.5, 0.25], ["Sn", "2b", 0, 0, 0.5], ["Te", "8g", 0.2207, 0.2768, 0.6371]], "relaxed_in": "r²SCAN+rVV10", "starting_structure": "a guess, made by putting other elements into another crystal's structure, and relaxing or resizing it with learned potentials"}, "values": {"conductivity_W_per_m_K": 0.92, "conductivity_by_axis_W_per_m_K": {"a": 0.94, "b": 0.94, "c": 0.88}, "isotopically_pure_conductivity_W_per_m_K": 0.92, "conductivity_in_100_nm_grains_W_per_m_K": 0.71, "conductivity_by_axis_within_one_100_nm_grain_W_per_m_K": {"a": 0.73, "b": 0.73, "c": 0.66}, "frequency_below_which_heat_is_carried_in_100_nm_grains_cm-1": {"50%": 28, "90%": 47}, "percent_of_heat_by_the_lowest_three_branches_in_100_nm_grains": 81, "lattice_thermal_diffusivity_mm2_per_s": 0.76, "isochoric_heat_capacity_MJ_per_m3_K": 1.21, "heat_carriers": {"median_free_path_nm": 22, "median_speed_km_per_s": 1.4, "median_lifetime_ps": 14, "percent_of_heat_capacity_that_carries_half_the_heat": 1.1}, "frequency_below_which_heat_is_carried_cm-1": {"50%": 24, "90%": 44}, "percent_of_heat_by_frequency_cm-1": {"0 to 10": 10, "10 to 20": 27, "20 to 30": 31, "30 to 40": 19, "40 to 50": 7, "50 to 60": 3, "over 60": 3}, "percent_of_heat_by_branch": {"1": 33, "2": 31, "3": 22, "4": 3, "5": 3, "6": 2, "7 to 21": 6}, "modes_that_carry_the_most_heat": [{"branch": 3, "at": "q = (1/11, 0, 0)", "equivalent_wavevectors": 4, "frequency_cm-1": 13, "speed_km_per_s": 2.6, "lifetime_ps": 41, "percent_of_heat": 2.7}, {"branch": 3, "at": "q = (1/11, 0, 1/7)", "equivalent_wavevectors": 8, "frequency_cm-1": 18, "speed_km_per_s": 2.8, "lifetime_ps": 22, "percent_of_heat": 2.7}, {"branch": 1, "at": "q = (1/11, 0, 1/7)", "equivalent_wavevectors": 8, "frequency_cm-1": 8, "speed_km_per_s": 1.3, "lifetime_ps": 98, "percent_of_heat": 2.6}, {"branch": 1, "at": "q = (1/11, 0, 0)", "equivalent_wavevectors": 4, "frequency_cm-1": 9, "speed_km_per_s": 1.8, "lifetime_ps": 71, "percent_of_heat": 2.2}, {"branch": 2, "at": "q = (1/11, 0, 0)", "equivalent_wavevectors": 4, "frequency_cm-1": 9, "speed_km_per_s": 1.8, "lifetime_ps": 62, "percent_of_heat": 2.0}, {"branch": 2, "at": "q = (1/11, 0, 1/7)", "equivalent_wavevectors": 8, "frequency_cm-1": 12, "speed_km_per_s": 1.9, "lifetime_ps": 37, "percent_of_heat": 2.0}, {"branch": 3, "at": "q = (1/11, 1/11, 1/7)", "equivalent_wavevectors": 8, "frequency_cm-1": 24, "speed_km_per_s": 2.8, "lifetime_ps": 18, "percent_of_heat": 2.0}, {"branch": 3, "at": "q = (0, 0, 1/7)", "equivalent_wavevectors": 2, "frequency_cm-1": 10, "speed_km_per_s": 2.6, "lifetime_ps": 77, "percent_of_heat": 1.9}], "heat_capacity_weighted_anharmonic_linewidth_percent_of_frequency": 4.3, "that_linewidth_without_four_phonon_scattering_percent": 1.7, "cubic_forces_at_classical_thermal_displacements_percent_of_harmonic": 30, "four_phonon_percent_of_heat_carrying_phonons_scattering": 26, "tunnelling_percent_of_conductivity": 8}, "ground_state": {"method": "r²SCAN+rVV10", "program": "dft", "energy_above_hull_meV_per_atom": 5, "magnetic_order": "none"}, "notes_on_the_results": {"notes": ["The conductivity would be 44% higher without four-phonon scattering, and unchanged in the relaxation-time approximation.", "Our own correction for the longest sound waves, which phono3py's mesh samples poorly, gives 9% of the conductivity.", "The grains' walls are taken to scatter every phonon. The conductivity in grains includes 0.07 W/(m K) of tunnelling, which was calculated again with the walls' scattering added to the modes' widths. The values by axis within one grain include tunnelling.", "Tunnelling isn't calculated again for the mean values without four-phonon scattering and with one isotope of each element, but is held at 0.07 W/(m K).", "By the fitted force constants, the lowest optical mode at Γ is 40 cm⁻¹, moving the atoms mostly perpendicular to c, with 53% of its kinetic energy on Te, 33% on Ag and 13% on In; and the lowest mode of the waves that double the cell, at q = (1/2, 1/2, 0), is 29 cm⁻¹, with 52% of its kinetic energy on Te, 25% on Ag, 13% on Sn and 10% on In. Under 40 cm⁻¹ the fit can be off by tens of cm⁻¹, and can hide a weak instability. A mode can be low because its atoms are heavy, so these shares needn't show which atom is held most loosely.", "At 600 K its phonons are strongly damped. Heat then also shifts their frequencies, which is left out, and can change the value by a third or more.", "A separate calculation of its harmonic spectrum, by frozen waves, found no imaginary mode at its own wavevectors."]}, "run_times": {"this_property": ["Drawing of randomly displaced supercells: 2 s on 4 vCPUs (AMD EPYC).", "r²SCAN+rVV10 single point, 156 runs: from 7 s (28 atoms, 2×2×2 k-mesh) to 33 s (35 atoms, 16 k-points) on 16 vCPUs, summing to 34 min.", "r²SCAN+rVV10 single point, 54 runs (21 atoms): from 19 s (9 k-points) to 33 s (12 k-points) on 4 vCPUs (AMD EPYC), summing to 22 min.", "r²SCAN DFPT permittivity and Born charges with their ground state (7 atoms, 5×5×5 k-mesh, 7×7×7 k-mesh for the density and further k-points of its own for the field's response): 99 s on 16 vCPUs (AMD EPYC).", "phono3py and FourPhonon, phonon Boltzmann transport with three-phonon scattering and randomly sampled four-phonon processes, after a fit of force constants to given forces (7 atoms, 1,694 three-phonon q-points): 4.7 min on 16 vCPUs (AMD EPYC).", "Together these used 12 vCPU-hours."]}}